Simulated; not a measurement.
{"material": "amorphous Ca₀.₈Si₀.₂O₁.₀₃N₀.₁₁ on 4H-SiC", "family": "amorphous insulators on GaN and silicon carbide", "design": {"channel": "4H-SiC", "host": "Ca", "guest": "Si", "share": 0.2, "nitrogen": 0.1}, "what": "one cell of amorphous Ca₀.₈Si₀.₂O₁.₀₃N₀.₁₁", "formula": "Ca43N6O56Si11", "method": "Quenched from the melt with the learned potential PET-MAD, which also gave the vibrations, and relaxed with its cell in r²SCAN (our DFT code). The gap with vibrations is from one snapshot, so its difference from the gap at rest is noisy. A gap is at Γ. It passes over one filled level for every 20 anions, and up to as many empty ones that are spread over fewer than ten atoms. The optical permittivity is from r²SCAN in VASP.", "check_against_measurements": {"summary": "Barriers for holes were compared with 18 photoemission values from three groups, mostly of simple oxides on GaN. A change of insulator within one group's values was 0.63 eV off, against 1.03 eV for predicting no change, but among the metal oxides alone it was hardly better than predicting no change. Barriers for electrons failed the same check (1.6 eV off, no better than no change), and oxynitrides, the interface's own dipole and the other properties are unchecked.", "properties": {"barrier for holes": {"bar": "missed, with an error in a change of 0.63 eV, where 0.5 was allowed and predicting no change gives 1.03", "least_change_taken_as_resolved": "0.65 eV"}}, "failed": {"barrier for electrons": "an error in a change of 1.63 eV, against a bar of 0.50 and 1.60 for predicting no change"}}, "caveats": ["By our own rule, a cell is partly crystallised if its cations' strongest Bragg peak is over half a perfect crystal's. Glassy ones have 0.15 to 0.4 of it, and some lie between.", "The hybrid's gaps of these glasses can miss those of real films by about 2 eV either way. Silica's is 9.9 eV against a measured 8.9 (Afanas'ev and Stesmans, 2000), and MgO's barriers on GaN are 2.3 eV for holes and 0.1 for electrons, against a measured 1.2 and 2.8 (Supardan and colleagues, 2019)."], "caution": "Some of these results are doubtful; see the notes after them.", "quench_ps": 14.1, "partly_crystallised": false, "gap_ev": {"r2scan": 2.28, "hse06": 3.037, "dielectric_dependent_pbe0": 4.272, "dielectric_dependent_pbe0_with_vibrations": 4.004}, "cations": {"Ca": {"anions_around": 5.442, "median_bond_angstrom": 2.377}, "Si": {"anions_around": 4.0, "median_bond_angstrom": 1.645}}, "largest_force_left_ev_angstrom": 0.422, "structure_from_learned_potential": {"lattice_angstrom": [[12.294, 0.0, 0.0], [0.0, 12.294, 0.0], [0.0, 0.0, 12.294]], "sites_fractional": [["N", 0.3074, 0.0294, 0.11], ["O", 0.869, 0.2363, 0.66], ["Si", 0.6451, 0.3028, 0.284], ["O", 0.4723, 0.1726, 0.788], ["Ca", 0.2978, 0.1939, 0.7282], ["Ca", 0.6862, 0.9074, 0.9185], ["Ca", 0.0448, 0.5699, 0.9911], ["Ca", 0.5639, 0.3776, 0.0573], ["O", 0.5716, 0.0246, 0.0324], ["Si", 0.367, 0.0581, 0.468], ["O", 0.967, 0.911, 0.4948], ["Ca", 0.5095, 0.8463, 0.0902], ["Si", 0.8467, 0.7134, 0.797], ["O", 0.8792, 0.6351, 0.1868], ["Ca", 0.0682, 0.7374, 0.729], ["Ca", 0.3051, 0.5702, 0.1125], ["Ca", 0.5611, 0.598, 0.1821], ["O", 0.5521, 0.4287, 0.8776], ["O", 0.3835, 0.1431, 0.5697], ["Ca", 0.0933, 0.0132, 0.5469], ["O", 0.2778, 0.2219, 0.9177], ["Ca", 0.1683, 0.0969, 0.9971], ["Si", 0.8416, 0.1811, 0.3079], ["Ca", 0.9415, 0.2937, 0.9546], ["O", 0.7463, 0.6328, 0.8332], ["O", 0.0053, 0.3994, 0.2222], ["Ca", 0.7292, 0.2026, 0.5414], ["Si", 0.4525, 0.5883, 0.3958], ["O", 0.6535, 0.7669, 0.0231], ["O", 0.627, 0.3408, 0.611], ["O", 0.2382, 0.0273, 0.4486], ["O", 0.4309, 0.7275, 0.7803], ["O", 0.8969, 0.4597, 0.0041], ["Ca", 0.9618, 0.903, 0.8989], ["O", 0.1003, 0.5139, 0.4269], ["O", 0.0795, 0.1956, 0.6814], ["O", 0.1808, 0.8374, 0.8569], ["O", 0.3947, 0.8749, 0.9412], ["O", 0.5654, 0.91, 0.2602], ["Ca", 0.7353, 0.9657, 0.2981], ["Ca", 0.2342, 0.3313, 0.0542], ["Ca", 0.7066, 0.1383, 0.0473], ["Si", 0.0548, 0.0975, 0.7684], ["Ca", 0.9597, 0.3847, 0.4155], ["N", 0.7821, 0.3043, 0.3122], ["O", 0.807, 0.8435, 0.7885], ["O", 0.3508, 0.925, 0.7425], ["N", 0.2, 0.6215, 0.681], ["Ca", 0.4875, 0.0686, 0.2017], ["O", 0.5737, 0.286, 0.3943], ["Ca", 0.514, 0.816, 0.4023], ["Ca", 0.9737, 0.5942, 0.5346], ["Ca", 0.2491, 0.5114, 0.5316], ["O", 0.8288, 0.0156, 0.9714], ["O", 0.1797, 0.044, 0.7856], ["O", 0.8355, 0.5177, 0.4417], ["O", 0.5518, 0.9107, 0.7947], ["O", 0.3974, 0.5591, 0.2759], ["Ca", 0.7975, 0.6604, 0.0233], ["Ca", 0.0541, 0.584, 0.2752], ["O", 0.021, 0.385, 0.589], ["Ca", 0.7574, 0.4551, 0.8872], ["O", 0.9901, 0.3597, 0.7958], ["Ca", 0.8164, 0.1145, 0.7963], ["O", 0.6005, 0.2264, 0.1822], ["O", 0.7857, 0.8364, 0.4224], ["O", 0.0658, 0.9277, 0.0539], ["O", 0.9799, 0.2016, 0.3031], ["Ca", 0.6582, 0.4608, 0.4673], ["O", 0.7526, 0.258, 0.9073], ["O", 0.3917, 0.3916, 0.1078], ["O", 0.7058, 0.0621, 0.6582], ["Ca", 0.566, 0.6293, 0.9156], ["Ca", 0.236, 0.0928, 0.2716], ["O", 0.4409, 0.9516, 0.5028], ["O", 0.0417, 0.216, 0.0964], ["Ca", 0.2389, 0.8584, 0.052], ["O", 0.4326, 0.4696, 0.46], ["N", 0.9485, 0.7112, 0.8951], ["O", 0.6754, 0.5241, 0.0484], ["Si", 0.9179, 0.848, 0.392], ["Ca", 0.4215, 0.074, 0.9448], ["Ca", 0.1533, 0.4485, 0.758], ["Ca", 0.3199, 0.7585, 0.6084], ["Ca", 0.9974, 0.7846, 0.1581], ["Ca", 0.6107, 0.2849, 0.7808], ["Ca", 0.28, 0.6539, 0.8567], ["O", 0.1407, 0.6749, 0.1313], ["O", 0.8062, 0.1132, 0.1995], ["O", 0.9216, 0.9108, 0.2727], ["Ca", 0.8202, 0.9129, 0.6151], ["Ca", 0.7791, 0.6619, 0.3508], ["O", 0.6131, 0.426, 0.2416], ["O", 0.1706, 0.8775, 0.6467], ["Ca", 0.9454, 0.0417, 0.118], ["O", 0.0115, 0.1314, 0.8848], ["N", 0.5833, 0.6322, 0.3785], ["Si", 0.2191, 0.917, 0.7609], ["Si", 0.0542, 0.2773, 0.215], ["O", 0.3103, 0.3701, 0.6841], ["Ca", 0.4569, 0.3167, 0.5588], ["Ca", 0.3757, 0.3823, 0.8631], ["O", 0.9694, 0.7269, 0.3776], ["O", 0.3785, 0.6794, 0.4609], ["Si", 0.4398, 0.8519, 0.821], ["Ca", 0.4165, 0.3706, 0.2865], ["O", 0.3982, 0.1186, 0.353], ["O", 0.4379, 0.6676, 0.0515], ["Ca", 0.522, 0.0376, 0.6658], ["Ca", 0.8223, 0.4563, 0.1701], ["Si", 0.9803, 0.3009, 0.679], ["O", 0.9757, 0.0064, 0.7179], ["O", 0.1828, 0.2713, 0.2417], ["O", 0.8111, 0.1028, 0.4087], ["O", 0.8984, 0.6906, 0.6745], ["N", 0.218, 0.4928, 0.9384]]}, "structure_after_r2scan": {"lattice_angstrom": [[11.646, 0.327, 0.098], [0.327, 12.364, 0.238], [0.098, 0.238, 12.498]], "sites_fractional": [["N", 0.3209, 0.9909, 0.1431], ["O", 0.8338, 0.2413, 0.7495], ["Si", 0.6571, 0.2985, 0.2771], ["O", 0.5244, 0.1432, 0.7746], ["Ca", 0.3298, 0.2175, 0.7456], ["Ca", 0.705, 0.894, 0.963], ["Ca", 0.0493, 0.5647, 0.0379], ["Ca", 0.5644, 0.3852, 0.0336], ["O", 0.5803, 0.016, 0.0487], ["Si", 0.3293, 0.0724, 0.4764], ["O", 0.9476, 0.8863, 0.5305], ["Ca", 0.5061, 0.8665, 0.1374], ["Si", 0.865, 0.7267, 0.8144], ["O", 0.8929, 0.6123, 0.1936], ["Ca", 0.0543, 0.761, 0.6308], ["Ca", 0.3058, 0.581, 0.1091], ["Ca", 0.5628, 0.6062, 0.1866], ["O", 0.5446, 0.4572, 0.8583], ["O", 0.3683, 0.1472, 0.5746], ["Ca", 0.0089, 0.0585, 0.53], ["O", 0.3265, 0.1959, 0.927], ["Ca", 0.213, 0.0956, 0.0207], ["Si", 0.8695, 0.165, 0.2892], ["Ca", 0.9106, 0.2922, 0.9172], ["O", 0.7463, 0.6728, 0.8611], ["O", 0.0356, 0.4003, 0.2176], ["Ca", 0.7388, 0.1968, 0.528], ["Si", 0.4392, 0.5906, 0.3915], ["O", 0.6646, 0.7625, 0.0856], ["O", 0.633, 0.3329, 0.6024], ["O", 0.1905, 0.0587, 0.4653], ["O", 0.4176, 0.7157, 0.7838], ["O", 0.9083, 0.4687, 0.9668], ["Ca", 0.9986, 0.9047, 0.8968], ["O", 0.0881, 0.4719, 0.4563], ["O", 0.0622, 0.2396, 0.7347], ["O", 0.2152, 0.8939, 0.8931], ["O", 0.5507, 0.8583, 0.8705], ["O", 0.5724, 0.9301, 0.2931], ["Ca", 0.7499, 0.9644, 0.3208], ["Ca", 0.2689, 0.3476, 0.0091], ["Ca", 0.7029, 0.1435, 0.0559], ["Si", 0.0723, 0.1139, 0.782], ["Ca", 0.96, 0.3575, 0.4029], ["N", 0.8033, 0.2882, 0.2794], ["O", 0.8295, 0.8596, 0.7966], ["O", 0.3854, 0.9312, 0.7523], ["N", 0.1883, 0.6233, 0.683], ["Ca", 0.4784, 0.0813, 0.2226], ["O", 0.5987, 0.27, 0.3939], ["Ca", 0.5316, 0.8233, 0.4316], ["Ca", 0.9422, 0.5482, 0.5604], ["Ca", 0.2478, 0.5022, 0.5498], ["O", 0.8251, 0.0296, 0.9533], ["O", 0.208, 0.0692, 0.7602], ["O", 0.8278, 0.4937, 0.4374], ["O", 0.5539, 0.8319, 0.6519], ["O", 0.3863, 0.5666, 0.2737], ["Ca", 0.8042, 0.6502, 0.0352], ["Ca", 0.0624, 0.5747, 0.3073], ["O", 0.9358, 0.2477, 0.5574], ["Ca", 0.7358, 0.4867, 0.8751], ["O", 0.942, 0.4192, 0.7002], ["Ca", 0.7981, 0.0599, 0.7722], ["O", 0.5916, 0.2328, 0.1854], ["O", 0.7663, 0.81, 0.4439], ["O", 0.0546, 0.9137, 0.0697], ["O", 0.0124, 0.1881, 0.2769], ["Ca", 0.6447, 0.453, 0.4593], ["O", 0.7217, 0.2985, 0.9534], ["O", 0.3937, 0.4128, 0.1102], ["O", 0.7117, 0.0341, 0.614], ["Ca", 0.5509, 0.674, 0.9434], ["Ca", 0.2089, 0.0794, 0.2781], ["O", 0.4025, 0.9561, 0.4962], ["O", 0.9787, 0.2503, 0.0784], ["Ca", 0.2402, 0.8398, 0.0849], ["O", 0.4361, 0.4642, 0.4476], ["N", 0.9792, 0.7092, 0.8995], ["O", 0.6676, 0.5331, 0.0445], ["Si", 0.9095, 0.8172, 0.4312], ["Ca", 0.4596, 0.0493, 0.9172], ["Ca", 0.0579, 0.5263, 0.8002], ["Ca", 0.3253, 0.7531, 0.6102], ["Ca", 0.9843, 0.7846, 0.1692], ["Ca", 0.6195, 0.2961, 0.7772], ["Ca", 0.2121, 0.7007, 0.8509], ["O", 0.1388, 0.6727, 0.1599], ["O", 0.8251, 0.0858, 0.199], ["O", 0.9265, 0.8701, 0.3125], ["Ca", 0.7568, 0.8545, 0.6244], ["Ca", 0.7763, 0.646, 0.3479], ["O", 0.622, 0.4267, 0.2478], ["O", 0.1876, 0.8683, 0.6865], ["Ca", 0.9549, 0.0653, 0.0688], ["O", 0.0501, 0.1115, 0.9088], ["N", 0.5741, 0.637, 0.376], ["Si", 0.2453, 0.9384, 0.7732], ["Si", 0.0563, 0.2773, 0.1781], ["O", 0.3457, 0.3807, 0.6703], ["Ca", 0.4597, 0.3049, 0.541], ["Ca", 0.3715, 0.5064, 0.7873], ["O", 0.9692, 0.695, 0.439], ["O", 0.3518, 0.6643, 0.4659], ["Si", 0.4862, 0.8266, 0.7656], ["Ca", 0.4212, 0.3775, 0.2778], ["O", 0.3638, 0.1373, 0.3621], ["O", 0.416, 0.7168, 0.0691], ["Ca", 0.5181, 0.0304, 0.6351], ["Ca", 0.8313, 0.4298, 0.1431], ["Si", 0.938, 0.2917, 0.6778], ["O", 0.9895, 0.0375, 0.7221], ["O", 0.1878, 0.2352, 0.1537], ["O", 0.8549, 0.1001, 0.4033], ["O", 0.8923, 0.682, 0.6926], ["N", 0.2113, 0.5237, 0.9346]]}, "notes_on_the_results": {"known_limit": "Against 12 measured cases on GaN and SiC, ten of this method's conduction edges were within about 0.8 eV, as often high as low. MgO's was about 3 eV too low, and that of an oxide of Al and Ti 1.5 eV too high. So a change in the barrier for electrons between insulators was no better than predicting none. "}, "run_times": ["r²SCAN and HSE06 on the channel's crystal in our DFT code (8 atoms): 8 s on 16 vCPUs (Intel Xeon).", "melt, quench and vibrations of the glass with PET-MAD, 6 runs (116 atoms): 1,900 to 2,046 s each on 4 vCPUs (AMD EPYC).", "r²SCAN relaxation of the glass in our DFT code, 6 runs (116 atoms): 122 to 689 s each on 16 vCPUs (AMD EPYC, Intel Xeon).", "levels of the glass in our DFT code, once with HSE06 and twice with dielectric-dependent PBE0, 6 runs (116 atoms): 315 to 653 s each on 16 vCPUs (AMD EPYC, Intel Xeon).", "melt and quench of the insulator on the channel with PET-MAD, 10 runs (287 atoms): 526 to 1,738 s each on 16 vCPUs (AMD EPYC, Intel Xeon).", "r²SCAN relaxation of the stack in our DFT code, 10 runs (383 atoms): 188 to 873 s each on 16 vCPUs (AMD EPYC, Intel Xeon)."]}